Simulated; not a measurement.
{"formula": "YCoGa5", "space_group": "P4/mmm", "property": "optical response and colour of a metal", "method": {"name": "r²SCAN", "program": "dft", "known_error": "In our tests on 21 metals, its reflectance near 633 nm missed the measured one by 4 percentage points in the median, but by 19 to 28 in copper, TiN and AuAl₂, and in an earlier test by 38 in VN."}, "notes": ["The spectrum is that of independent particles, without local fields or spin–orbit coupling. The free electrons' damping isn't calculated, but taken as 0.1 eV. The transitions between bands are smeared by 0.1 eV, and their lifetimes, which would smooth peaks and dips, are left out.", "A reflectance is a flat surface's at normal incidence, and the colour is that of its mirror reflection in daylight. They and ε are means over polarisations. The film is free-standing and has that mean ε, and the sunlight is AM1.5G. The sphere is far smaller than the wavelength, and a value for a range is a mean over photon energy. The dip is the lowest clear local minimum from 390 to 750 nm, and its place is only rough.", "The lowest plasmon is taken as the first energy at which ε₁ rises through zero with an ε₂ under 2, or under 5 if that zero is sharp. The strongest peak of energy loss can lie far higher. Over 8 eV ε₁ often grazes zero, so the plasmon can be many eV wide, and another zero could have counted. Its energy hasn't been tested against measurement."], "values": {"unscreened_plasma_energy_of_free_electrons_eV": 4.76, "least_unscreened_plasma_energy_over_polarisations_eV": 3.64, "polarisation_of_plasmon_and_onset": "across c", "lowest_plasmon_eV": 14.85, "interband_onset_eV": null, "reflectance_percent": {"450 nm": 61, "550 nm": 55, "633 nm": 51, "650 nm": 52}, "permittivity_at_633_nm": {"ε1": 8.9, "ε2": 24}, "dip_in_reflectance": {"wavelength_nm": 630, "reflectance_percent": 51}, "interband_ε2": {"0.5 eV": 35, "0.75 eV": 33, "1 eV": 29, "1.25 eV": 25, "1.5 eV": 24, "2 eV": 24, "3 eV": 22, "5 eV": 7.8}, "colour_CIELAB": {"L*": 79, "a*": -1, "b*": -6, "C*": 6}, "sunlight_absorbed_by_an_opaque_piece_percent": 41, "daylight_through_a_10_nm_film_percent": 15, "width_of_hyperbolic_range_eV": 0.0, "absorption_of_a_small_sphere_in_water_um2_per_um3": {"400 to 700 nm": 9.3, "700 to 1350 nm": 5.1}, "mean_interband_ε2_from_800_to_2500_nm": 29}, "structure": {"cell": {"a": 4.186, "c": 6.762}, "sites": [["Y", "1a", 0, 0, 0], ["Co", "1b", 0, 0, 0.5], ["Ga", "1c", 0.5, 0.5, 0], ["Ga", "4i", 0, 0.5, 0.3123]], "relaxed_in": "r²SCAN", "starting_structure": "a calculated one from the Materials Project"}, "ground_state": {"method": "r²SCAN", "program": "dft", "energy_above_hull_meV_per_atom": 0, "magnetic_order": "none"}, "notes_on_the_results": {"notes": ["The free electrons' plasma energy is 4.76 eV (5.2 across c and 3.6 along c). The plasmon is given for light polarised across c, where the crystal conducts best. That polarisation's ε₁ first rises through zero at 1.43 eV, but with an ε₂ of 21 that is too damped to count as a plasmon. The lowest zero that is sharp, or has little loss, is the plasmon at 14.85 eV.", "Up to 8 eV, the mean ε₂ of the transitions between bands has a local peak of 33 at 2.4 eV. For light polarised across c, the ε₂ of the transitions between bands is already over 1 at 0.3 eV, the lowest energy that is looked at, so no onset is given. A clear window, in which it stays under 1 just above the plasmon, is looked for only where the plasmon lies under 5 eV.", "At 633 nm, by axis, ε is 5.7 + 18i across c and 15 + 36i along c. Depending on the polarisation, it reflects 48% across c and 59% along c, a contrast of 11 points.", "The absorption of a small sphere of it in water has no strong, clear peak between 0.5 and 5 eV, but rises to 69 μm² per μm³ by 5 eV. The sphere's plasmon needs ε₁ near −3.5 and a small ε₂.", "From 0.62 eV to 1.43 eV, ε₁ is negative for one polarisation and positive for another, and that is the widest of several such stretches. But to count as hyperbolic it has to be larger in size than ε₂ in both, and no such range is 0.05 eV wide. Within that stretch it comes nearest at 0.98 eV, where ε is −12 + 31i across c and 13 + 34i along c."]}, "run_times": {"this_property": ["r²SCAN single point with independent-particle optics (7 atoms, 512 k-points, 46 empty bands): 3.0 min on 4 vCPUs (AMD EPYC)."]}}